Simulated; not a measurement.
{"formula": "Mn5Sb4", "space_group": "I4/m", "property": "relaxed structure and formation energy", "method": {"name": "r²SCAN", "program": "dft", "known_error": "On magnetic metals in our tests, it missed measured formation enthalpies by 0.08 eV per atom and volumes by 2% on average. Its competing phases and elements may have used any of our builds. Put on one zero, their energies agreed within 0.13 meV per atom in nine of ten, but about one magnetic run in fifty ended in another state."}, "notes": ["A learned potential took the relaxation's first steps, and DFT finished it. No distortion of lower symmetry was looked for, except any that an order of spins or orbitals brings, so the crystal may be unstable against one.", "The values with spin–orbit coupling rest on a further run, with no atom moved and the spins started along c. All the others leave it out.", "The hull is built from a list of measured and predicted phases of these elements, in the same method. Most of those were relaxed by a learned potential and then loosely by DFT, which in a few left the potential's cell as it was.", "In our tests the cohesive energies of 22 transition metals missed by 0.4 eV per atom on average, and a compound carries its elements' errors in proportion.", "The states at the Fermi level are averaged over about 0.1 eV.", "A label such as Mn1 counts that element's sites, in the structure's order.", "r²SCAN can give a metal moments that are too large, or that the real one lacks, and can choose the wrong order.", "r²SCAN's large moments on Mn made several metals' volumes over 5% too large in our tests."], "values": {"formation_energy_eV_per_atom": -0.145, "energy_above_hull_meV_per_atom": 68, "cohesive_energy_eV_per_atom": 3.07, "band_gap_eV": 0.0, "states_at_fermi_level_per_eV_per_atom": 0.31, "unenhanced_sommerfeld_coefficient_mJ_per_K2_per_mol_of_atoms": 0.72, "density_g_per_cm3": 6.25, "volume_Å3_per_atom": 22.49, "magnetic_order": "ferrimagnetic", "kind_of_order_is_decided_in_this_method": true, "net_moment_μB_per_formula_unit": 11.11, "formation_energy_with_spin_orbit_eV_per_atom": -0.144, "band_gap_with_spin_orbit_eV": 0.0, "states_at_fermi_level_with_spin_orbit_per_eV_per_atom": 0.32, "dimensions_of_bonding": 3, "is_polar": false, "nearest_neighbours_Å": {"Mn–Sb": 2.74}, "neighbours": {"Mn1": "4 Sb at 2.80 Å and 8 Mn at 2.90 Å [cuboctahedron]", "Mn2": "5 Sb (1 at 2.74, 2 at 2.77 and 2 at 2.84 Å) and 4 Mn (2 at 2.90 and 2 at 2.99 Å)", "Sb": "6 Mn at 2.74 to 2.84 Å"}, "shortest_distances_of_other_pairs_Å": {"Sb–Sb": 3.95}, "lowest_mixture_of_other_formulas": [{"formula": "MnSb", "space_group": "P6_3/mmc", "share_of_atoms": 0.667, "formation_energy_eV_per_atom": -0.235, "structure_is_from": "the Materials Project"}, {"formula": "Mn2Sb", "space_group": "P4/nmm", "share_of_atoms": 0.333, "formation_energy_eV_per_atom": -0.169, "structure_is_from": "the Materials Project"}], "energy_above_that_mixture_meV_per_atom": 68}, "structure": {"cell": {"a": 10.09, "c": 3.976}, "sites": [["Mn", "2a", 0, 0, 0], ["Mn", "8h", 0.3133, 0.4049, 0], ["Sb", "8h", 0.0798, 0.2654, 0]], "relaxed_in": "r²SCAN", "before_relaxation": {"source": "a calculated one from the Alexandria database", "space_group": "I4/m", "cell": {"a": 9.666, "c": 3.688}, "sites": [["Mn", "2a", 0, 0, 0], ["Mn", "8h", 0.3259, 0.4114, 0], ["Sb", "8h", 0.0819, 0.2797, 0]]}}, "notes_on_the_results": {"notes": ["The formation energy is relative to antiferromagnetic δ-Mn (lower in r²SCAN than its usual form) and rhombohedral Sb.", "Another structure of this formula, one from the Materials Project in space group P-6m2, lies 33 meV per atom above the crystal.", "The relaxed crystal is itself among the listed phases, one built by analogy with a form of V₅Sb₄."]}, "run_times": {"relaxation_and_ground_state": ["The learned potential PET-OMat, first guess at the structure, which DFT may not use (9 atoms): 9 s on 4 vCPUs (AMD EPYC).", "r²SCAN single point, 4 runs (9 atoms, spin-polarised): from 12 s (81 k-points) to 26 s (320 k-points, light settings) on 4 vCPUs (AMD EPYC), summing to 81 s.", "r²SCAN single point, 20 runs (spin-polarised): from 8 s (9 atoms, 320 k-points, light settings) to 40 s (18 atoms, 160 k-points, light settings) on 16 vCPUs (AMD EPYC), summing to 6.5 min.", "r²SCAN relaxation, 4 runs (spin-polarised): from 11 s (9 atoms, 180 k-points, 5 steps) to 22 s (9 atoms, 320 k-points, 7 steps) on 16 vCPUs (AMD EPYC), summing to 64 s.", "r²SCAN single point with band energies (9 atoms, 648 k-points, bands at 166 k-points, spin-polarised): 29 s on 16 vCPUs (AMD EPYC).", "r²SCAN single point with density of states (9 atoms, 162 k-points, 1,296-point k-mesh for the density of states, spin-polarised): 16 s on 16 vCPUs (AMD EPYC).", "r²SCAN+SOC single point with density of states (9 atoms, 162 k-points, 1,296-point k-mesh for the density of states): 47 s on 16 vCPUs (AMD EPYC).", "Together these used 2.5 vCPU-hours."]}}